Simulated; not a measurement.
{"material": "amorphous SiO₂/largely crystalline HfO₂ with an oxide layer of 75% Be and 25% Ca", "family": "dipole layers between amorphous silica and largely crystalline hafnia", "design": {"dopant": "Be", "codopant": "Ca", "share": 25}, "added_cations_1e14_per_cm2": {"Be": 5.44, "Ca": 1.81}, "method": "Learned potentials made this structure. NEP89 quenched the two films, and PET-MAD relaxed them, and then, with every mass set to 25 u, melted the middle of the stack at 5000 K, held it at 3200 K for 4.5 ps, cooled it to 1400 K in 9 ps and then to 100 K, and relaxed it. r²SCAN at 500 eV (PAW, Γ point, dipole correction) then relaxed it for up to 12 steps, towards 0.12 eV/Å. Atoms tagged 0 stayed where the potentials put them, and those tagged 2 moved as one body. The undoped stacks' and crystalline oxides' values were calculated beforehand in the DFT code, with the same PAW files. A threshold shift is the vacuum step of a blank, which is the same stack with a layer of HfO₂, less this stack's.", "check_against_measurements": "This method missed its check: for six elements, differences between mean shifts were 0.32 V off, where 0.25 was allowed and predicting no change gives 0.44. That supports a large change's direction, and not its size. The other quantities are unchecked. No measured shift was compared for Be. No measured shift was compared for Ca.", "limits": "There is no silicon channel, gate metal or fixed charge, and the layer was put at the interface by hand. The potentials have no explicit long-range electrostatics. PET-MAD's energies favour large dipoles more than r²SCAN's do, so it probably exaggerates differences between layers. The slab's free faces can set its gap. The melt's height is fixed by an assumed volume for each oxide, which the added thickness mostly repeats.", "note": "This is one small glass. Its step scatters from glass to glass by 0.6 to 1.2 V, depending on the layer, so only the mean of many is a prediction. A state's shares are as the DFT code divides it among the atoms, and another division would give other shares.", "zero_of_the_shifts": "The blank only adds HfO₂ to HfO₂, which should shift nothing, yet its vacuum step lies 0.26 ± 0.05 V from that of the stack with no layer, for an unknown cause. So the zero of these shifts is unsure by about that much, and those from the blank were mostly more negative than the measured ones. This layer's mean shift is negative from the blank and positive from the stack with no layer, so the calculation doesn't show which way it moves a threshold.", "threshold_shift_of_all_cells_V": {"mean": -0.222, "standard_error": 0.069, "cells": 128, "mean_from_the_stack_with_no_layer": 0.042}, "r2SCAN": {"vacuum_step_hafnia_less_silica_eV": -1.096, "slab_gap_eV": 4.139, "highest_filled_state_shares": {"O": 0.95, "Si": 0.0, "Hf": 0.03, "Be": 0.02, "Ca": 0.0}, "lowest_empty_state_shares": {"O": 0.37, "Si": 0.0, "Hf": 0.63, "Be": 0.0, "Ca": 0.0}, "threshold_shift_V": -0.606, "largest_force_left_eV_per_angstrom": 0.056, "dopants": {"Be": {"effective_coordination_number": 3.4, "oxygen_bond_angstrom": 1.601, "share_of_its_oxygens_on_Si": 0.11, "share_of_its_oxygens_on_Hf": 0.83}, "Ca": {"effective_coordination_number": 4.5, "oxygen_bond_angstrom": 2.428, "share_of_its_oxygens_on_Si": 0.2, "share_of_its_oxygens_on_Hf": 0.7}}, "Si_O_Si_bridges": 45, "oxygens_on_one_Si": 6, "O_O_bonds": 0}, "structure_from_the_learned_potentials": {"cell_angstrom": [10.5, 10.5, 28.0], "elements": "O O O O O Si Si Si Si O Si Si O O O O O O O O Si Si O O Si Si O O O O Si O O Si Si O O Si O O Si Si Si Si O Si O O O O O O Si Si O O O Si O O O O O Si O O O O O Si O O Hf O Hf Hf Hf Hf O O O O O O O O O O O Hf O O O O O O O O O O O O O O Hf Hf Hf O O O O O Hf Hf Hf O O O O O Hf Hf Hf Hf Hf Hf O Hf O Hf Hf O O O O O Hf Hf O O Hf O O O O O O Be O O O Ca Be Be O O Be Be Ca Be", "tags": "0110100111100100111001010110001111000011111110111000011100000000001110012211112111212112212221211212122112122121212112121221222211221111212221121111111111111111", "positions_angstrom": [[1.5, 6.109, 8.731], [0.92, 3.337, 11.501], [0.015, 10.388, 12.043], [9.453, 1.032, 5.404], [9.691, 0.537, 14.98], [4.208, 8.184, 6.409], [9.647, 2.476, 6.199], [8.928, 5.531, 11.321], [10.348, 8.736, 11.45], [3.706, 9.319, 10.677], [7.125, 4.107, 9.646], [3.072, 6.487, 8.597], [7.533, 4.379, 8.1], [9.756, 5.11, 12.647], [8.498, 3.562, 5.785], [2.8, 2.696, 7.723], [2.287, 1.628, 10.028], [2.05, 9.676, 14.665], [5.348, 7.531, 11.685], [9.347, 2.106, 7.762], [7.524, 4.675, 6.514], [0.339, 3.916, 12.904], [7.769, 8.031, 7.842], [3.607, 3.38, 11.619], [6.704, 9.218, 7.872], [0.219, 7.038, 9.104], [7.665, 6.352, 11.928], [3.265, 4.152, 5.639], [8.193, 6.123, 6.129], [9.105, 8.671, 5.602], [2.29, 2.43, 11.438], [5.907, 2.643, 12.663], [9.276, 0.759, 9.873], [6.521, 1.78, 11.463], [9.963, 10.041, 5.915], [0.976, 9.902, 5.396], [5.645, 8.907, 6.687], [2.952, 1.328, 8.588], [5.622, 0.47, 11.196], [2.258, 1.44, 12.695], [6.093, 6.093, 11.58], [3.771, 7.807, 11.303], [9.011, 0.204, 11.347], [4.666, 3.688, 12.839], [9.72, 6.302, 10.148], [2.338, 2.895, 6.166], [8.738, 9.086, 11.217], [3.472, 6.718, 10.149], [8.434, 4.177, 10.602], [3.351, 7.867, 7.762], [0.69, 3.065, 6.034], [9.98, 10.101, 7.537], [4.397, 5.188, 6.277], [4.903, 10.181, 9.991], [5.91, 9.142, 9.279], [5.312, 5.161, 12.637], [5.934, 4.643, 6.074], [2.359, 10.478, 6.011], [3.961, 5.355, 7.845], [3.424, 9.337, 5.589], [2.252, 0.192, 7.643], [2.692, 1.472, 5.416], [4.458, 0.77, 8.851], [8.807, 7.499, 6.736], [10.143, 7.243, 7.599], [4.354, 6.725, 5.662], [0.552, 8.398, 9.996], [6.567, 2.625, 10.051], [6.119, 5.305, 10.135], [9.003, 0.622, 8.319], [7.481, 0.161, 7.889], [0.23, 7.757, 12.612], [4.025, 4.987, 22.175], [5.175, 3.236, 22.6], [8.354, 8.191, 18.222], [5.81, 0.189, 17.236], [2.331, 3.85, 15.298], [7.783, 4.692, 18.09], [10.425, 3.246, 22.604], [1.615, 10.452, 18.976], [4.119, 6.906, 18.873], [1.669, 3.352, 18.911], [2.733, 3.244, 22.551], [9.342, 6.33, 17.703], [5.496, 4.988, 20.786], [6.161, 7.224, 15.416], [0.265, 4.304, 16.153], [5.495, 8.489, 20.784], [10.422, 10.245, 22.599], [1.028, 0.698, 14.061], [7.98, 10.243, 22.55], [8.022, 8.493, 20.592], [5.496, 1.491, 20.781], [3.723, 7.979, 16.642], [2.731, 10.241, 22.547], [4.007, 10.216, 18.258], [1.51, 4.67, 13.714], [2.775, 1.496, 20.592], [7.83, 1.013, 16.696], [2.773, 8.495, 20.587], [9.44, 9.875, 18.597], [5.172, 10.24, 22.597], [5.17, 6.738, 22.599], [6.862, 3.004, 18.815], [5.403, 6.906, 17.237], [1.361, 10.246, 21.074], [3.076, 1.564, 18.55], [8.024, 4.992, 20.594], [10.421, 6.742, 22.6], [8.157, 3.909, 16.276], [7.979, 6.746, 22.55], [6.451, 8.621, 17.566], [6.614, 3.24, 21.074], [8.584, 1.322, 18.603], [1.364, 3.246, 21.076], [4.738, 1.924, 17.207], [7.002, 6.578, 18.78], [8.025, 1.495, 20.593], [6.901, 0.102, 18.962], [7.982, 3.243, 22.551], [3.528, 4.996, 18.726], [4.023, 8.489, 22.172], [9.274, 8.493, 22.178], [0.483, 4.882, 18.085], [6.61, 6.74, 21.075], [9.277, 4.992, 22.178], [2.729, 6.745, 22.543], [4.028, 1.489, 22.175], [1.107, 8.991, 17.11], [9.644, 2.536, 15.891], [6.612, 10.241, 21.074], [0.245, 8.495, 20.788], [9.436, 3.614, 18.593], [5.928, 9.872, 15.426], [1.514, 6.521, 18.905], [4.231, 3.159, 19.17], [9.277, 1.495, 22.179], [2.725, 8.518, 18.33], [0.247, 1.498, 20.788], [2.774, 4.99, 20.59], [1.359, 6.744, 21.071], [2.576, 4.888, 16.996], [1.622, 2.017, 15.525], [0.245, 4.994, 20.786], [5.424, 4.815, 17.589], [8.446, 8.786, 16.138], [7.956, 1.194, 12.022], [5.403, 3.148, 18.069], [1.218, 7.269, 14.93], [2.926, 7.697, 12.671], [4.028, 3.61, 14.306], [4.273, 8.567, 14.502], [8.661, 10.343, 15.874], [0.385, 10.274, 17.921], [10.322, 1.367, 17.464], [10.18, 2.752, 13.827], [6.828, 8.601, 15.794], [1.471, 8.595, 15.652], [9.734, 6.363, 15.154], [1.528, 7.519, 13.424]]}, "structure_after_r2SCAN": {"cell_angstrom": [10.5, 10.5, 28.0], "elements": "O O O O O Si Si Si Si O Si Si O O O O O O O O Si Si O O Si Si O O O O Si O O Si Si O O Si O O Si Si Si Si O Si O O O O O O Si Si O O O Si O O O O O Si O O O O O Si O O Hf O Hf Hf Hf Hf O O O O O O O O O O O Hf O O O O O O O O O O O O O O Hf Hf Hf O O O O O Hf Hf Hf O O O O O Hf Hf Hf Hf Hf Hf O Hf O Hf Hf O O O O O Hf Hf O O Hf O O O O O O Be O O O Ca Be Be O O Be Be Ca Be", "tags": "0110100111100100111001010110001111000011111110111000011100000000001110012211112111212112212221211212122112122121212112121221222211221111212221121111111111111111", "positions_angstrom": [[1.5, 6.109, 8.731], [1.049, 3.323, 11.421], [0.162, 10.344, 11.973], [9.453, 1.032, 5.404], [9.982, 0.395, 14.809], [4.208, 8.184, 6.409], [9.647, 2.476, 6.199], [9.022, 5.485, 11.314], [10.473, 8.703, 11.42], [3.764, 9.29, 10.691], [7.217, 4.05, 9.643], [3.072, 6.487, 8.597], [7.533, 4.379, 8.1], [9.886, 5.054, 12.614], [8.498, 3.562, 5.785], [2.8, 2.696, 7.723], [2.3, 1.584, 10.017], [2.344, 9.503, 14.544], [5.474, 7.513, 11.622], [9.347, 2.106, 7.762], [7.524, 4.675, 6.514], [0.508, 3.886, 12.839], [7.769, 8.031, 7.842], [3.76, 3.343, 11.526], [6.704, 9.218, 7.872], [0.234, 7.046, 9.09], [7.757, 6.278, 11.946], [3.265, 4.152, 5.639], [8.193, 6.123, 6.129], [9.105, 8.671, 5.602], [2.416, 2.424, 11.39], [6.112, 2.709, 12.551], [9.312, 0.71, 9.864], [6.651, 1.734, 11.41], [9.963, 10.041, 5.915], [0.976, 9.902, 5.396], [5.645, 8.907, 6.687], [2.952, 1.328, 8.588], [5.669, 0.478, 11.181], [2.446, 1.416, 12.626], [6.191, 6.054, 11.58], [3.881, 7.763, 11.265], [9.125, 0.147, 11.347], [4.81, 3.662, 12.754], [9.747, 6.319, 10.146], [2.338, 2.895, 6.166], [8.85, 9.031, 11.248], [3.546, 6.683, 10.122], [8.544, 4.139, 10.57], [3.351, 7.867, 7.762], [0.69, 3.065, 6.034], [9.98, 10.101, 7.537], [4.397, 5.188, 6.277], [4.924, 10.188, 9.989], [5.923, 9.142, 9.278], [5.349, 5.188, 12.643], [5.934, 4.643, 6.074], [2.359, 10.478, 6.011], [3.961, 5.355, 7.845], [3.424, 9.337, 5.589], [2.252, 0.192, 7.643], [2.692, 1.472, 5.416], [4.458, 0.77, 8.851], [8.807, 7.499, 6.736], [10.143, 7.243, 7.599], [4.354, 6.725, 5.662], [0.618, 8.406, 9.933], [6.73, 2.53, 9.972], [6.196, 5.215, 10.17], [9.003, 0.622, 8.319], [7.481, 0.161, 7.889], [0.399, 7.686, 12.527], [4.427, 4.735, 21.985], [5.577, 2.984, 22.41], [8.68, 7.999, 18.105], [6.178, -0.038, 17.055], [2.518, 3.725, 15.159], [8.102, 4.478, 17.934], [10.827, 2.994, 22.414], [2.002, 10.223, 18.8], [4.484, 6.662, 18.665], [2.042, 3.124, 18.713], [3.135, 2.992, 22.361], [9.669, 6.13, 17.597], [5.898, 4.736, 20.596], [6.589, 6.984, 15.237], [0.554, 4.151, 16.034], [5.897, 8.237, 20.594], [10.824, 9.993, 22.409], [1.331, 0.546, 13.995], [8.382, 9.991, 22.36], [8.424, 8.241, 20.402], [5.898, 1.239, 20.591], [4.084, 7.729, 16.434], [3.133, 9.989, 22.357], [4.383, 9.973, 18.059], [1.73, 4.62, 13.58], [3.177, 1.244, 20.402], [8.18, 0.827, 16.547], [3.175, 8.243, 20.397], [9.827, 9.638, 18.464], [5.574, 9.988, 22.407], [5.572, 6.486, 22.409], [7.224, 2.755, 18.644], [5.762, 6.666, 17.034], [1.763, 9.994, 20.884], [3.441, 1.329, 18.35], [8.426, 4.74, 20.404], [10.823, 6.49, 22.41], [8.443, 3.801, 16.094], [8.381, 6.494, 22.36], [6.796, 8.377, 17.368], [7.016, 2.988, 20.884], [8.976, 1.07, 18.438], [1.766, 2.994, 20.886], [5.112, 1.687, 17.026], [7.335, 6.362, 18.632], [8.427, 1.243, 20.403], [7.299, -0.198, 18.776], [8.384, 2.991, 22.361], [3.91, 4.744, 18.536], [4.425, 8.237, 21.982], [9.676, 8.24, 21.988], [0.829, 4.687, 17.952], [7.012, 6.487, 20.885], [9.679, 4.74, 21.988], [3.131, 6.492, 22.353], [4.43, 1.237, 21.985], [1.468, 8.767, 16.974], [9.918, 2.399, 15.796], [7.014, 9.989, 20.884], [0.647, 8.243, 20.598], [9.775, 3.341, 18.328], [6.292, 9.642, 15.252], [1.882, 6.31, 18.742], [4.606, 2.905, 18.992], [9.679, 1.243, 21.989], [3.098, 8.271, 18.144], [0.649, 1.246, 20.598], [3.176, 4.738, 20.4], [1.761, 6.492, 20.881], [2.904, 4.716, 16.835], [1.921, 1.858, 15.431], [0.647, 4.742, 20.596], [5.8, 4.569, 17.423], [8.813, 8.597, 15.978], [8.045, 1.112, 12.019], [5.773, 2.896, 17.898], [1.376, 7.111, 14.822], [3.084, 7.569, 12.637], [4.227, 3.471, 14.222], [4.619, 8.365, 14.338], [9.004, 10.158, 15.712], [0.756, 10.041, 17.767], [10.685, 1.1, 17.292], [10.411, 2.705, 13.775], [7.198, 8.379, 15.64], [1.739, 8.41, 15.507], [9.86, 6.273, 15.104], [1.684, 7.374, 13.337]]}, "run_times": ["melt and quench of 2 cells with the learned potential PET-MAD, 64 runs (160 atoms): 3,147 to 11,234 s each on 4 vCPUs (AMD EPYC, Intel Xeon).", "r²SCAN relaxation, 128 runs (160 atoms): 100 to 1,109 s each on 16 vCPUs (AMD EPYC, Intel Xeon).", "HSE06 single point, 4 runs (160 atoms): 388 to 697 s each on 16 vCPUs (AMD EPYC, Intel Xeon)."]}